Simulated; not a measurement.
{"formula": "NaPuF4", "space_group": "P4/mmm", "property": "a calculation that gave no result", "of": {"calculation": "harmonic phonons", "settings": {"functional": "r2SCAN", "listed": true}}, "method": {"name": "harmonic phonons, for the crystal as relaxed in r²SCAN", "program": "dft"}, "notes": ["The remaining notes are on the crystal's structure and ground state.", "A partly filled 5f shell has several states in r²SCAN, and a calculation can end in one that is up to 0.1 eV per atom above the lowest, with another gap and another ranking of the magnetic orders.", "r²SCAN puts the filled 5f levels of plutonium too high and the empty ones too low, so the real gap may be much wider than r²SCAN's, as it was by 1.5 to 2 eV in our tests of three dioxides.", "r²SCAN can choose the wrong magnetic order, or give one to a crystal that really has none."], "caution": "Some of these results are doubtful; see the notes after them.", "structure": {"cell": {"a": 3.946, "c": 5.547}, "sites": [["Na", "1a", 0, 0, 0], ["Pu", "1d", 0.5, 0.5, 0.5], ["F", "4i", 0, 0.5, 0.259]], "relaxed_in": "r²SCAN", "starting_structure": "a calculated one from the Alexandria database"}, "ground_state": {"method": "r²SCAN", "program": "dft", "energy_above_hull_meV_per_atom": 10, "magnetic_order": "antiferromagnetic"}, "notes_on_the_results": {"notes": ["The spectrum isn't settled, since in the runs for the forces the crystal didn't keep the energy or the gap with which it relaxed.", "The remaining notes are on the crystal's structure and ground state.", "The ground state's moments on plutonium are the spins alone, without the orbital moments that spin–orbit coupling brings. The real moments on plutonium, and their order, may be quite different, or they may vanish.", "In its magnetic order, a distortion strains the crystal by up to 1.0%, which is averaged out in the structure that is given."]}, "run_times": {"this_calculation": ["r²SCAN single point (12 atoms, 288 k-points, spin-polarised): 21 s on 16 vCPUs (Intel Xeon)."]}}